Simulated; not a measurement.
{"formula": "ScGaTe3", "space_group": "Pnma", "property": "electric field gradients and quadrupole couplings", "method": {"name": "r²SCAN+rVV10", "program": "dft", "known_error": "In our tests on 74 crystals, 83 quadrupole couplings of various elements lay typically 10% from the measured ones, and within 25% four times in five, though small ones can be far off."}, "notes": ["The gradients are for atoms at rest. Vzz is the tensor's principal value of largest size. A coupling is the size of eQVzz/h, for the isotope's tabulated quadrupole moment Q (Stone, IAEA, INDC(NDS)-0833, 2021). A site's number counts its element's sites in the structure's order.", "Spin–orbit coupling is left out, which can move the gradients at and beside Te. In our tests it moved some heavy elements' by next to nothing, and Bi's in Bi₂Se₃ by over half.", "The remaining notes are on the crystal's structure and ground state.", "Without spin–orbit coupling, a narrow gap in r²SCAN+rVV10 of a compound of Sb, Te, Hg or Tl can be too wide as well as too narrow.", "With spin–orbit coupling a gap in r²SCAN+rVV10 is usually too narrow, so it needn't be nearer the real one than the gap without."], "caution": "Some of these results are doubtful; see the notes after them.", "structure": {"cell": {"a": 11.172, "b": 4.126, "c": 13.683}, "sites": [["Sc", "4c", 0.1053, 0.25, 0.1196], ["Ga", "4c", 0.2724, 0.25, 0.7938], ["Te", "4c", 0.0811, 0.25, 0.9031], ["Te", "4c", 0.0866, 0.25, 0.3337], ["Te", "4c", 0.2138, 0.25, 0.6093]], "relaxed_in": "r²SCAN+rVV10", "starting_structure": "a guess, made by putting other elements into another crystal's structure, and relaxing or resizing it with learned potentials"}, "values": {"sites": {"Sc": {"Vzz_1e21_V_per_m2": 1.05, "asymmetry": 0.97, "isotope": "45Sc", "quadrupole_coupling_size_MHz": 5.57, "highest_NQR_line_MHz": 1.07}, "Ga": {"Vzz_1e21_V_per_m2": -2.02, "asymmetry": 0.01, "Vzz_axis": "towards a neighbouring Te", "isotope": "69Ga", "quadrupole_coupling_size_MHz": 8.36, "highest_NQR_line_MHz": 4.18}, "Te1": {"Vzz_1e21_V_per_m2": 30.1, "asymmetry": 0.06}, "Te2": {"Vzz_1e21_V_per_m2": -32.2, "asymmetry": 0.66}, "Te3": {"Vzz_1e21_V_per_m2": 32.9, "asymmetry": 0.09}}}, "ground_state": {"method": "r²SCAN+rVV10", "program": "dft", "energy_above_hull_meV_per_atom": 0, "magnetic_order": "none"}, "notes_on_the_results": {"notes": ["Among the atoms of Ga, Vzz lies along 2 different directions.", "By Löwdin's projections, Ga's p orbital along the axis of Vzz holds 0.66 electrons, and the two across it 0.65 each on average. These counts move charge from anions to cations, so they compare only between sites with like neighbours, and to about 0.03 electron. In our tests an imbalance of under 0.2 electron followed the gradient poorly.", "Where the asymmetry is near 1, Vzz's sign and axis say little.", "The remaining notes are on the crystal's structure and ground state.", "The ground state's band edges weren't searched for again with spin–orbit coupling, so its gap with that may be too wide."]}, "run_times": {"this_property": ["r²SCAN+rVV10 single point with electric field gradients (20 atoms, 72 k-points): 17 s on 16 vCPUs (AMD EPYC).", "r²SCAN+rVV10 single point (20 atoms, 72 k-points): 31 s on 16 vCPUs (AMD EPYC).", "Together these used 13 vCPU-minutes."]}}